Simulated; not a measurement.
{"material": "In(101) on Ta-ended TaB₂(0001) (aluminium diboride structure)", "family": "metal films on borides", "design": {"metal": "In(101)", "substrate": "TaB2(0001):Ta"}, "interface": "In(101) on Ta-ended TaB₂(0001) (aluminium diboride structure)", "metal_structure": "body-centred tetragonal", "model": "A clean film on a clean face, at 0 K. It is strained to a common cell with at least six of its atoms to a layer, and never to a smaller one or a multiple of that, even where the two lattices match, so it usually meets the face at many different sites. The work of adhesion is the work to part them, or twice the metal's surface energy if that is less. The contact angle follows from it by the Young–Dupré equation.", "method": "r²SCAN+rVV10 with PAW at 450 eV, in the DFT code. The learned potential PET-MAD searched for the face's reconstruction and the film's placing, and DFT relaxed the lowest that it found, with the ceramic's lower half held and the film's outer layers rigid. There is no dipole correction. Each material's crystal and surface energy, and an insulator's band edges, were calculated once beforehand, and aren't among this design's timed runs.", "check_against_measurements": {"summary": "The work of adhesion was compared with published wetting, mostly read at second hand (Samsonov 1973, Passerone 2006 and 2007, and others). Nearly all is of liquid drops, whose works were divided by 0.78, the median ratio of the liquids' measured tensions to the calculated surface energies. On 18 pairs, changes were 1.21 J/m² off, against 1.36 for predicting none. All 18 were calculated to wet fully, though 13 were measured at over 90°, perhaps on oxidised faces. Each value is then twice the metal's surface energy, whatever the substrate. With one disputed pair, Cu on TiB₂, the method is no better than predicting no change. The height is unchecked. Those pairs are all on TiB₂, ZrB₂ and HfB₂, so the other borides are unchecked, as are films of Sb, Bi and compounds.", "properties": {"work of adhesion": {"bar": "missed, with an error in a change of 1.21 J/m² where at most 0.45 was allowed, and 55% of signs right where 80% were needed", "least_change_taken_as_resolved": "1.3 J/m²"}}}, "caution": "Some of these results are doubtful; see the notes after them.", "work_of_adhesion_J_per_m2": 1.03, "work_to_part_J_per_m2": 3.21, "work_to_part_before_sides_relax_J_per_m2": 3.3, "work_to_part_by_PET_MAD_J_per_m2": 2.46, "contact_angle_degrees": 0, "metal_surface_energy_J_per_m2": 0.52, "ceramic_surface_energy_mean_of_both_faces_J_per_m2": 2.98, "first_layer_above_highest_ceramic_atom_angstrom": 2.4, "first_layer_to_nearest_ceramic_atom": {"In–B": {"least_angstrom": 3.94, "mean_angstrom": 3.95}, "In–Ta": {"least_angstrom": 2.93, "mean_angstrom": 2.96}}, "in_the_top_angstrom_of_a_cell_of_the_bare_face": "1 Ta", "area_angstrom2": 74.2, "film_principal_strains": [0.0319, -0.0533], "angle_as_laid_between_film_shortest_in_plane_bond_and_face_shortest_repeat_degrees": 19.1, "k_mesh": [3, 3, 1], "structure_relaxed_by_PET_MAD": {"cell_angstrom": [[-1.543, 8.018, 0.0], [-9.259, 0.0, 0.0], [0.0, 0.0, 29.872]], "elements": ["B", "B", "B", "B", "B", "B", "B", "B", "B", "B", "B", "B", "B", "B", "B", "B", "B", "B", "Ta", "Ta", "Ta", "Ta", "Ta", "Ta", "Ta", "Ta", "Ta", "B", "B", "B", "B", "B", "B", "B", "B", "B", "B", "B", "B", "B", "B", "B", "B", "B", "B", "Ta", "Ta", "Ta", "Ta", "Ta", "Ta", "Ta", "Ta", "Ta", "B", "B", "B", "B", "B", "B", "B", "B", "B", "B", "B", "B", "B", "B", "B", "B", "B", "B", "Ta", "Ta", "Ta", "Ta", "Ta", "Ta", "Ta", "Ta", "Ta", "In", "In", "In", "In", "In", "In", "In", "In", "In", "In", "In", "In", "In", "In", "In", "In", "In", "In", "In", "In", "In", "In", "In", "In", "In", "In", "In", "In", "In", "In", "In", "In"], "positions_angstrom": [[-6.173, 1.782, 5.5], [-7.716, 4.455, 5.5], [-9.259, 7.127, 5.5], [-3.087, 1.782, 5.5], [-4.63, 4.455, 5.5], [-6.173, 7.127, 5.5], [-9.259, 1.782, 5.5], [-1.544, 4.455, 5.5], [-3.087, 7.127, 5.5], [-4.629, 0.891, 5.5], [-6.172, 3.563, 5.5], [-7.715, 6.236, 5.5], [-1.543, 0.891, 5.5], [-3.086, 3.563, 5.5], [-4.629, 6.236, 5.5], [-7.715, 0.891, 5.5], [-9.258, 3.563, 5.5], [-1.543, 6.236, 5.5], [-7.716, 8.018, 7.149], [-7.716, 2.673, 7.149], [-9.259, 5.345, 7.149], [-4.629, 8.018, 7.149], [-4.629, 2.673, 7.149], [-6.172, 5.345, 7.149], [-1.543, 8.018, 7.149], [-1.543, 2.673, 7.149], [-3.086, 5.345, 7.149], [-6.172, 1.782, 8.772], [-7.716, 4.455, 8.772], [-9.259, 7.127, 8.772], [-3.086, 1.782, 8.772], [-4.629, 4.455, 8.772], [-6.172, 7.127, 8.772], [-9.259, 1.782, 8.772], [-1.543, 4.455, 8.772], [-3.086, 7.127, 8.772], [-4.629, 0.891, 8.772], [-6.172, 3.564, 8.772], [-7.716, 6.236, 8.772], [-1.543, 0.891, 8.772], [-3.086, 3.564, 8.772], [-4.629, 6.236, 8.772], [-7.716, 0.891, 8.772], [-9.259, 3.564, 8.772], [-1.543, 6.236, 8.772], [-6.174, -0.0, 10.419], [-7.714, 2.674, 10.422], [-9.258, 5.346, 10.422], [-3.086, -0.003, 10.418], [-4.63, 2.676, 10.419], [-6.171, 5.346, 10.422], [0.002, -0.001, 10.419], [-1.54, 2.676, 10.42], [-3.085, 5.347, 10.421], [-6.173, 1.784, 12.079], [-7.713, 4.457, 12.085], [-9.259, 7.128, 12.083], [-3.086, 1.784, 12.057], [-4.626, 4.458, 12.082], [-6.175, 7.129, 12.078], [-9.256, 1.784, 12.079], [-1.542, 4.457, 12.083], [-3.084, 7.129, 12.079], [-4.634, 0.893, 12.071], [-6.168, 3.567, 12.092], [-7.716, 6.239, 12.09], [-1.54, 0.892, 12.068], [-3.084, 3.57, 12.075], [-4.628, 6.241, 12.091], [-7.716, 0.894, 12.09], [-9.259, 3.565, 12.091], [-1.542, 6.239, 12.089], [-6.173, 0.005, 13.641], [-7.711, 2.679, 13.632], [-9.255, 5.346, 13.635], [-3.092, 0.015, 13.602], [-4.614, 2.667, 13.607], [-6.169, 5.35, 13.633], [-0.008, 0.006, 13.637], [-1.55, 2.658, 13.607], [-3.08, 5.344, 13.646], [-6.108, 7.218, 16.038], [-10.833, 9.846, 16.065], [-12.436, 7.314, 16.05], [-9.206, 12.528, 16.063], [-12.405, 12.385, 16.05], [-16.888, 9.81, 16.052], [-9.309, 7.095, 16.08], [-15.369, 12.389, 16.055], [-10.167, 6.306, 18.894], [-12.833, 8.278, 18.889], [-16.016, 7.227, 18.929], [-12.252, 11.246, 18.841], [-15.579, 10.245, 18.828], [-9.492, 9.286, 18.8], [-14.959, 13.238, 18.92], [-18.352, 12.31, 19.02], [-8.731, 5.976, 21.673], [-11.432, 7.981, 21.673], [-14.711, 6.979, 21.673], [-10.853, 10.988, 21.673], [-14.132, 9.985, 21.673], [-17.411, 8.983, 21.673], [-13.553, 12.992, 21.673], [-16.833, 11.99, 21.673], [-9.632, 7.679, 24.372], [-12.332, 9.684, 24.372], [-15.612, 8.682, 24.372], [-11.754, 12.691, 24.372], [-15.033, 11.688, 24.372], [-18.312, 10.686, 24.372], [-12.911, 6.677, 24.372], [-17.734, 13.693, 24.372]]}, "structure_relaxed_by_DFT": {"cell_angstrom": [[-1.543, 8.018, 0.0], [-9.259, 0.0, 0.0], [0.0, 0.0, 29.872]], "elements": ["B", "B", "B", "B", "B", "B", "B", "B", "B", "B", "B", "B", "B", "B", "B", "B", "B", "B", "Ta", "Ta", "Ta", "Ta", "Ta", "Ta", "Ta", "Ta", "Ta", "B", "B", "B", "B", "B", "B", "B", "B", "B", "B", "B", "B", "B", "B", "B", "B", "B", "B", "Ta", "Ta", "Ta", "Ta", "Ta", "Ta", "Ta", "Ta", "Ta", "B", "B", "B", "B", "B", "B", "B", "B", "B", "B", "B", "B", "B", "B", "B", "B", "B", "B", "Ta", "Ta", "Ta", "Ta", "Ta", "Ta", "Ta", "Ta", "Ta", "In", "In", "In", "In", "In", "In", "In", "In", "In", "In", "In", "In", "In", "In", "In", "In", "In", "In", "In", "In", "In", "In", "In", "In", "In", "In", "In", "In", "In", "In", "In", "In"], "positions_angstrom": [[-6.173, 1.782, 5.5], [-7.716, 4.455, 5.5], [-9.259, 7.127, 5.5], [-3.087, 1.782, 5.5], [-4.63, 4.455, 5.5], [-6.173, 7.127, 5.5], [-9.259, 1.782, 5.5], [-1.544, 4.455, 5.5], [-3.087, 7.127, 5.5], [-4.629, 0.891, 5.5], [-6.172, 3.563, 5.5], [-7.715, 6.236, 5.5], [-1.543, 0.891, 5.5], [-3.086, 3.563, 5.5], [-4.629, 6.236, 5.5], [-7.715, 0.891, 5.5], [-9.258, 3.563, 5.5], [-1.543, 6.236, 5.5], [-7.716, 8.018, 7.149], [-7.716, 2.673, 7.149], [-9.259, 5.345, 7.149], [-4.629, 8.018, 7.149], [-4.629, 2.673, 7.149], [-6.172, 5.345, 7.149], [-1.543, 8.018, 7.149], [-1.543, 2.673, 7.149], [-3.086, 5.345, 7.149], [-6.172, 1.782, 8.772], [-7.716, 4.455, 8.772], [-9.259, 7.127, 8.772], [-3.086, 1.782, 8.772], [-4.629, 4.455, 8.772], [-6.172, 7.127, 8.772], [-9.259, 1.782, 8.772], [-1.543, 4.455, 8.772], [-3.086, 7.127, 8.772], [-4.629, 0.891, 8.772], [-6.172, 3.564, 8.772], [-7.716, 6.236, 8.772], [-1.543, 0.891, 8.772], [-3.086, 3.564, 8.772], [-4.629, 6.236, 8.772], [-7.716, 0.891, 8.772], [-9.259, 3.564, 8.772], [-1.543, 6.236, 8.772], [-6.172, 0.003, 10.418], [-7.716, 2.673, 10.423], [-9.262, 5.346, 10.42], [-3.087, -0.001, 10.418], [-4.631, 2.673, 10.419], [-6.17, 5.347, 10.42], [-0.002, 0.002, 10.418], [-1.542, 2.675, 10.42], [-3.088, 5.348, 10.417], [-6.173, 1.783, 12.082], [-7.717, 4.457, 12.082], [-9.262, 7.129, 12.082], [-3.088, 1.784, 12.075], [-4.628, 4.457, 12.084], [-6.178, 7.13, 12.08], [-9.26, 1.782, 12.08], [-1.545, 4.458, 12.086], [-3.086, 7.128, 12.082], [-4.635, 0.893, 12.074], [-6.168, 3.566, 12.088], [-7.718, 6.241, 12.083], [-1.544, 0.892, 12.07], [-3.086, 3.57, 12.075], [-4.628, 6.242, 12.088], [-7.717, 0.892, 12.084], [-9.264, 3.566, 12.088], [-1.546, 6.241, 12.085], [-6.174, 0.011, 13.635], [-7.718, 2.674, 13.613], [-9.259, 5.354, 13.62], [-3.091, 0.014, 13.601], [-4.614, 2.669, 13.611], [-6.174, 5.352, 13.614], [-0.012, 0.009, 13.627], [-1.556, 2.663, 13.608], [-3.084, 5.338, 13.64], [-6.101, 7.227, 16.017], [-10.872, 9.848, 16.043], [-12.436, 7.287, 16.034], [-9.239, 12.52, 16.027], [-12.419, 12.412, 16.032], [-16.898, 9.824, 16.028], [-9.294, 7.142, 16.06], [-15.401, 12.4, 16.041], [-10.246, 6.298, 18.863], [-12.875, 8.274, 18.862], [-16.038, 7.236, 18.9], [-12.291, 11.207, 18.804], [-15.638, 10.251, 18.795], [-9.482, 9.287, 18.747], [-14.998, 13.229, 18.929], [-18.431, 12.343, 19.003], [-8.699, 5.958, 21.632], [-11.4, 7.962, 21.632], [-14.679, 6.96, 21.632], [-10.821, 10.969, 21.632], [-14.1, 9.967, 21.632], [-17.379, 8.964, 21.632], [-13.522, 12.974, 21.632], [-16.801, 11.971, 21.632], [-9.6, 7.661, 24.331], [-12.301, 9.665, 24.331], [-15.58, 8.663, 24.331], [-11.722, 12.672, 24.331], [-15.001, 11.67, 24.331], [-18.28, 10.667, 24.331], [-12.879, 6.658, 24.331], [-17.702, 13.674, 24.331]]}, "work_of_adhesion_is_capped": "The calculated work to part is larger than the metal's own work of cohesion, so the work of adhesion is the latter. The work to part is the interface's, and a margin of under about 0.1 J/m² doesn't settle which would break first.", "notes_on_the_results": {"warnings": ["The first layer's atoms have moved sideways against one another by 1.1 Å in rms, so that layer has turned or rearranged under the rest of the film, and the results are for that structure. In PET-MAD this placing takes 2.46 J/m² to part, against a median of 2.45 for all 16."]}, "run_times": ["search of a film's placings with PET-MAD (113 atoms): 75 s on 16 vCPUs (AMD EPYC).", "r²SCAN+rVV10 relaxation of a slab, 5 runs (32 to 113 atoms): 24 to 156 s each on 16 vCPUs (AMD EPYC, Intel Xeon)."]}